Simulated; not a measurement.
{"formula": "Ba2BiS3", "space_group": "Immm", "property": "plasma frequency and Fermi velocity", "method": {"name": "r²SCAN+rVV10", "program": "The DFT code and BoltzTraP2 26.3.1", "known_error": "In our tests on 28 metals, its plasma frequencies missed the measured ones by 13% in the median and were mostly too high, most of all in the magnets Fe and FeSn, at 1.7 and 2.6 times the measured."}, "notes": ["BoltzTraP2 interpolated the bands from 523 irreducible k-points. The sums over the Fermi surface are at 300 K, without spin–orbit coupling. The plasma frequency is Drude's, unscreened. All electrons are taken to have one mean free path λ, which isn't calculated. Correlations that make electrons heavier are left out."], "caution": "Some of these results are doubtful; see the notes after them.", "structure": {"cell": {"a": 4.042, "b": 5.3, "c": 16.774}, "sites": [["Ba", "4i", 0, 0, 0.3504], ["Bi", "2a", 0, 0, 0], ["S", "2d", 0.5, 0, 0.5], ["S", "4i", 0, 0, 0.1664]], "relaxed_in": "r²SCAN+rVV10", "starting_structure": "a calculated one from the Alexandria database"}, "values": {"plasma_frequency_eV": 2.3, "rms_fermi_velocity_1e5_m_per_s": 8.33, "resistivity_times_mean_free_path_1e-16_ohm_m2": 78.3, "lowest_plasma_frequency_eV": 0.12, "highest_plasma_frequency_eV": 3.63, "resistivity_times_mean_free_path_along_best_axis_1e-16_ohm_m2": 31.4, "resistivity_times_mean_free_path_along_worst_axis_1e-16_ohm_m2": null}, "ground_state": {"method": "r²SCAN+rVV10", "program": "dft", "energy_above_hull_meV_per_atom": 73, "magnetic_order": "none"}, "notes_on_the_results": {"notes": ["The plasma frequency is 3.63 eV along a, 1.63 along b and 0.12 along c, with a root mean square of 2.30. On their own k-mesh, these sums have 0.087 states per eV and atom at the Fermi level.", "The resistivity times λ is 31.4 × 10⁻¹⁶ Ω m² along a, 156 along b and 23000 along c, with a harmonic mean of 78.3. A product of over 999 isn't given as a value, since it is only rough, and the k-mesh's noise can make it far too low.", "A plasma frequency under 0.2 eV may be mostly the k-mesh's noise."]}, "run_times": {"this_property": ["r²SCAN+rVV10 single point with band energies (6 atoms, 288 k-points, bands at 80 k-points): 14 s on 4 vCPUs (AMD EPYC).", "r²SCAN+rVV10 single point with band energies, 4 runs (6 atoms, 288 k-points): from 6 s (bands at 320 k-points) to 9 s (bands at 523 k-points) on 16 vCPUs, summing to 29 s.", "BoltzTraP2, band interpolation and Boltzmann transport, 3 runs (6 atoms, 1 band): from 2 s (80 irreducible k-points) to 3 s (523 irreducible k-points) on 4 vCPUs (Intel Xeon), summing to 7 s.", "Together these used 9.1 vCPU-minutes."]}}